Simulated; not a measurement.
{"formula": "TmAu", "space_group": "Pm-3m", "property": "relaxed structure and ground state", "method": {"name": "optB86b-vdW", "program": "VASP 6.6.1", "in_general": "The crystal is relaxed with density functional theory in VASP, a plane-wave PAW code, using optB86b-vdW, a nonlocal van der Waals functional, with spin. DFT starts from a learned potential's guess (PET-MAD or PET-OMat) where that lies near the starting structure, and from the starting structure too where the guess goes far. A few collinear magnetic orders are tried wherever a moment survives, and the relaxation keeps the starting symmetry unless such an order lowers it. All this is at 0 K, for perfectly ordered crystals, without zero-point energy, spin–orbit coupling or a Hubbard U. VASP gives the energies, forces and stresses, and our own optimiser moves the atoms and the cell, with the stress corrected for the finite cutoff.", "caveats": ["Holding 4f in the core can leave false steps in formation energy against La and Lu, which keep it in the valence. We haven't measured them in optB86b-vdW. A frozen 4f shell overstates the lanthanides' contraction. In our r²SCAN tests against measured cells, insulators' volumes were typically 2% too large with Pr or Nd and 1 to 2% too small with Dy to Tm, against 0.5% too large with Y, La or Lu.", "Our PAW files hold the 4f electrons of Tm in the core, as those of a trivalent ion, so its 4f moments and levels are left out unless a method treats that shell by name."]}, "notes": ["Tm is calculated as trivalent, with its 4f electrons held in the core, so their moment and levels are left out.", "Holding 4f in the core can leave false steps in formation energy against La and Lu, which keep it in the valence. We haven't measured them in optB86b-vdW. A frozen 4f shell overstates the lanthanides' contraction. In our r²SCAN tests against measured cells, insulators' volumes were typically 2% too large with Pr or Nd and 1 to 2% too small with Dy to Tm, against 0.5% too large with Y, La or Lu."], "structure": {"cell": {"a": 3.517}, "sites": [["Tm", "1a", 0, 0, 0], ["Au", "1b", 0.5, 0.5, 0.5]], "relaxed_in": "optB86b-vdW", "starting_structure": "a measured one from the Crystallography Open Database", "before_relaxation": {"space_group": "Pm-3m", "cell": {"a": 3.52}, "sites": [["Tm", "1a", 0, 0, 0], ["Au", "1b", 0.5, 0.5, 0.5]]}}, "values": {"volume_Å3_per_atom": 21.76, "density_g_per_cm3": 13.96, "formation_energy_eV_per_atom": -0.931, "band_gap_eV": 0.0, "magnetic_order_without_4f_moments": "none"}, "measured": ["Measured at an unlisted temperature: a = 3.520 Å (McMasters et al., Journal of the Less Common Metals, 1971; COD 1510316). The relaxed volume is 0.3% smaller."], "notes_on_the_results": {"notes": ["Relaxed TmAu: space group Pm-3m, 2 atoms in the primitive cell, 21.76 Å³ per atom, 13.96 g/cm³", "Neighbours: Tm has 8 Au at 3.05 Å and 6 Tm at 3.52 Å. Au has 8 Tm at 3.05 Å and 6 Au at 3.52 Å.", "Formation energy: −0.931 eV per atom, from hcp Tm (space group P6_3/mmc) and fcc Au (space group Fm-3m).", "Magnetism: no moments. No lower state came from starting with parallel or opposed spins. Tm's 4f moment is left out, since its 4f electrons are held in the core.", "Band gap (optB86b-vdW): none, so it is a metal. The density of states at the Fermi level, averaged over about 0.1 eV, is 0.46 per eV per atom."]}, "run_times": {"this_calculation": ["VASP, optB86b-vdW single point, 7 runs (light settings): from 9 s (2 atoms, 5×5×5 k-mesh, spin-polarised) to 89 s (4 atoms, 512 k-points, spin-polarised) on 16 vCPUs (AMD EPYC), summing to 4.4 min.", "The learned potential PET-OMat, finite-difference Hessian to precondition DFT's relaxation, 2 runs (2 atoms): 6 to 7 s each on 4 vCPUs (Intel Xeon).", "VASP, optB86b-vdW relaxation, 2 runs (2 atoms, 3 steps): 36 s (11×11×11 k-mesh) and 51 s (2,916 k-points) on 16 vCPUs.", "VASP, optB86b-vdW single point with band energies (2 atoms, 11×11×11 k-mesh, bands at 118 k-points): 26 s on 16 vCPUs (AMD EPYC).", "Together these used 1.7 vCPU-hours."]}}